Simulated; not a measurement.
{"formula": "Sr6ScRu2O12", "space_group": "C2/m", "property": "surface energy and work function", "of": {"face": "(1 1 0)", "terminations": ["Sr, with O at 0.31 Å and ScO at 0.62 Å beneath it as cut", "O, with Sr at 0.21 Å beneath it as cut"]}, "method": {"name": "r²SCAN on a slab", "program": "dft", "known_error": "In our r²SCAN tests on four faces of Fe and Ni, work functions were 0.25 to 1.0 eV too low, and Fe's mean surface energy matched measurement; other magnets' are untested."}, "notes": ["The slab was started in the crystal's magnetic order, and no other was tried at the face.", "The surface stress is rough: in our test on one face of a metal, it went from 0.8 to 1.9 N/m with the mesh and the thickness.", "The moments are sizes, for each element's outermost atoms, however deep those lie. Each is within a sphere whose radius is about 0.4 of its atom's shortest bond, so a change in that bond at the face changes the value by that alone.", "The cut breaks 24.9 Sr–O (2.67 to 2.81 Å), 3.6 Sc–O (2.04 Å) and 1.8 Ru–O (1.97 Å) bonds per nm², for the two new faces together.", "The slab's two sides differ, so its energy and stress are their means, and any pair of numbers is in the order of the terminations.", "The slab is bare and stoichiometric. A learned potential (PET-OMat) chose its cut and starting positions, from which r²SCAN relaxed it, with its middle held. A reconstruction may have been missed, and no other thickness was tried.", "The remaining notes are on the crystal's structure and ground state.", "Without a U, r²SCAN can turn an insulating oxide or halide with moments into a metal.", "r²SCAN can give a metal moments that are too large, or that the real one lacks, and can choose the wrong order."], "caution": "The crystal's structure or ground state is in some doubt; see the notes after the results.", "structure": {"cell": {"a": 16.791, "b": 5.599, "c": 6.883, "beta": 113.98}, "sites": [["Sr", "4i", 0.118, 0, 0.7122], ["Sr", "4i", 0.2124, 0, 0.2888], ["Sr", "4i", 0.4508, 0, 0.7108], ["Sc", "2a", 0, 0, 0], ["Ru", "4i", 0.3328, 0, 0.0015], ["O", "4e", 0.25, 0.25, 0], ["O", "4i", 0.0587, 0, 0.3334], ["O", "4i", 0.2805, 0, 0.6835], ["O", "4i", 0.3839, 0, 0.3171], ["O", "8j", 0.0855, 0.2583, -0.0025]], "relaxed_in": "r²SCAN", "starting_structure": "a guess, made by putting other elements into another crystal's structure, and relaxing or resizing it with learned potentials", "slab": {"atoms": 42, "thickness_A": 10.5, "surface_cell": {"a": 6.88, "b": 8.85, "gamma": 112.7}}}, "values": {"mean_surface_energy_J_per_m2": 1.16, "work_function_eV": [2.66, 3.16], "mean_tensile_surface_stress_averaged_over_directions_N_per_m": 1.0, "outer_atoms_move_out_from_slab_middle_A": [{"Sr": -0.32}, {"O": -0.07}], "moment_within_spheres_of_topmost_atoms_μB": [{"Ru": 1.17}, {"Ru": 1.22}], "their_moment_within_spheres_in_the_crystal_μB": [{"Ru": 1.31}, {"Ru": 1.31}]}, "ground_state": {"method": "r²SCAN", "program": "dft", "energy_above_hull_meV_per_atom": 0, "magnetic_order": "ferromagnetic", "kind_of_order_is_decided_in_this_method": false}, "notes_on_the_results": {"notes": ["The slab has a gap of 0.19 eV, at whose middle the Fermi level is taken.", "Another cut of this face gives 1.2 J/m², as the mean of its two sides.", "The remaining notes are on the crystal's structure and ground state.", "The magnetic order is undecided, since the lowest states are too close to rank with confidence.", "The ground state leaves out spin–orbit coupling, which is strong on Ru, and can change or remove the moments, and with them the order and any gap."]}, "run_times": {"this_property": ["The learned potential PET-OMat, first guess at the structure, which DFT may not use (21 atoms): 10 s on 4 vCPUs (AMD EPYC).", "The learned potential PET-OMat, screening and relaxations of candidate slabs, 4 runs: from 90 s (at most 168 atoms, 1 face) to 9.0 min (at most 96 atoms, 16 faces) on 16 vCPUs, summing to 16 min.", "r²SCAN relaxation in a fixed cell, 4 runs (spin-polarised, cell with vacuum): from 1.7 min (42 atoms, 49 k-points, 5 steps) to 8.8 min (84 atoms, 15 k-points, 8 steps) on 16 vCPUs (AMD EPYC), summing to 18 min.", "r²SCAN single point, 8 runs (spin-polarised): from 89 s (21 atoms, 1,100 k-points) to 16 min (84 atoms, 35 k-points, cell with vacuum) on 16 vCPUs (AMD EPYC), summing to 35 min.", "r²SCAN single point with band energies (42 atoms, 56 k-points, bands at 20 k-points, spin-polarised, cell with vacuum): 6.1 min on 16 vCPUs (AMD EPYC).", "Together these used 20 vCPU-hours.", "These runs were for 4 cuts of its faces together."]}}